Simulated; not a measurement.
{"formula": "SrFeF5", "space_group": "C2/c", "property": "electric field gradients and quadrupole couplings", "method": {"name": "r²SCAN+U (U = 2.5 eV on Fe)", "program": "dft", "known_error": "In our tests on 74 crystals, none a known magnet or with a U, 83 quadrupole couplings lay typically 10% from the measured ones, but small ones can be far off, and in four salts with nearly degenerate d orbitals Fe's Mössbauer splittings were mostly 1.6 to 3 times too large."}, "notes": ["The gradients are for atoms at rest. Vzz is the tensor's principal value of largest size. A coupling is the size of eQVzz/h, for the isotope's tabulated quadrupole moment Q (Stone, IAEA, INDC(NDS)-0833, 2021). A site's number counts its element's sites in the structure's order.", "The gradients are those of the magnetic state, whose order, uneven filling of the orbitals or slight distortion can give a site a gradient or an asymmetry that the structure's symmetry forbids. Where it makes a site's atoms differ, the largest is given. An NQR line leaves out the hyperfine field of that order, which would split it.", "The remaining notes are on the crystal's structure and ground state.", "In our tests on five chlorides and bromides, the gap in r²SCAN with a U was up to 1.5 eV too narrow. We have tested no fluoride, whose gap may be several eV too narrow.", "r²SCAN+U can choose the wrong magnetic order, or give one to a crystal that really has none."], "caution": "Some of these results are doubtful; see the notes after them.", "values": {"sites": {"Sr": {"Vzz_1e21_V_per_m2": 3.08, "asymmetry": 0.73, "Vzz_axis": "along b (towards a neighbouring F)", "isotope": "87Sr", "quadrupole_coupling_size_MHz": 22.7, "highest_NQR_line_MHz": 3.62}, "Fe": {"Vzz_1e21_V_per_m2": -6.95, "asymmetry": 0.98}, "F1": {"Vzz_1e21_V_per_m2": 10.0, "asymmetry": 0.46}, "F2": {"Vzz_1e21_V_per_m2": 6.37, "asymmetry": 0.56}, "F3": {"Vzz_1e21_V_per_m2": 7.35, "asymmetry": 0.1}}}, "structure": {"cell": {"a": 9.372, "b": 6.726, "c": 7.866, "beta": 114.91}, "sites": [["Sr", "4e", 0, 0.4533, 0.25], ["Fe", "4a", 0, 0, 0], ["F", "4e", 0, 0.064, 0.25], ["F", "8f", 0.0113, 0.2866, 0.9729], ["F", "8f", 0.2209, 0.0184, 0.613]], "relaxed_in": "r²SCAN+U (U = 2.5 eV on Fe)", "starting_structure": "a calculated one from the Alexandria database"}, "ground_state": {"method": "r²SCAN+U", "program": "dft", "energy_above_hull_meV_per_atom": 32, "magnetic_order": "antiferromagnetic"}, "notes_on_the_results": {"notes": ["Where the asymmetry is near 1, Vzz's sign and axis say little.", "The remaining notes are on the crystal's structure and ground state.", "The crystal lies 32 meV per atom above another structure of this formula, a measured one (COD 1525539) in space group P2_1/c."]}, "run_times": {"this_property": ["r²SCAN+U single point with electric field gradients (14 atoms, 196 k-points, spin-polarised): 33 s on 16 vCPUs (AMD EPYC)."]}}